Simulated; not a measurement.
{"formula": "LiGaSiO4", "space_group": "R3", "property": "piezoelectric response", "method": {"name": "r²SCAN, from the Berry phases and stresses of strained cells, the Born charges and the vibrations at Γ, at 0 K", "program": "dft", "known_error": "In our tests of r²SCAN on three crystals like wurtzite, d₃₃ was 2 to 20% from the measured one, and a soft crystal's coefficients, or those whose electrons' and atoms' parts largely cancel, can be much further off."}, "notes": ["The coefficients are the independent ones of one domain, in Voigt's notation, with x along a and y in the plane of a and b. e is for a held strain, and d for a free crystal. Both change sign in the inverted crystal.", "The remaining notes are on the crystal's structure and ground state.", "The gap in r²SCAN is typically 20 to 30% too narrow, by our tests."], "caution": "Some of these results are doubtful; see the notes after them.", "structure": {"cell": {"a": 13.642, "c": 9.082}, "sites": [["Li", "9b", 0.0168, 0.2069, 0], ["Li", "9b", 0.143, 0.6881, 0.1639], ["Ga", "9b", 0.0194, 0.2152, 0.3319], ["Ga", "9b", 0.1376, 0.6805, 0.4985], ["Si", "9b", 0.0126, 0.2099, 0.6666], ["Si", "9b", 0.1373, 0.6833, 0.833], ["O", "9b", 0.0016, 0.3235, 0.6655], ["O", "9b", 0.0123, 0.6714, 0.8334], ["O", "9b", 0.0733, 0.2034, 0.5141], ["O", "9b", 0.0818, 0.207, 0.81], ["O", "9b", 0.1038, 0.2149, 0.1759], ["O", "9b", 0.2024, 0.7394, 0.678], ["O", "9b", 0.2109, 0.7576, 0.974], ["O", "9b", 0.2173, 0.7682, 0.342]], "relaxed_in": "r²SCAN", "starting_structure": "a measured one from the Crystallography Open Database"}, "values": {"largest_longitudinal_e_C_per_m2": 0.11, "largest_longitudinal_d_pC_per_N": 0.6, "largest_shear_d_pC_per_N": 1.0, "size_of_hydrostatic_d_pC_per_N": 0.2, "largest_longitudinal_g_mV_m_per_N": 12.0, "largest_thickness_coupling_k2_percent": 0.1, "largest_shear_thickness_coupling_k2_percent": 0.1, "largest_clamped_film_e31f_C_per_m2": 0.06, "largest_harvesting_figure_GPa": 0.08, "e_C_per_m2": {"e11": 0.01, "e14": 0.0, "e15": -0.03, "e22": 0.03, "e31": -0.02, "e33": 0.11}, "d_pC_per_N": {"d11": 0.1, "d14": -0.1, "d15": -0.7, "d22": 0.4, "d31": -0.2, "d33": 0.6}, "elastic_constants_GPa": {"C11": 154, "C12": 79.1, "C13": 52.7, "C33": 209, "C44": 38.6, "C14": 0.7, "C15": 0.6}}, "ground_state": {"method": "r²SCAN", "program": "dft", "energy_above_hull_meV_per_atom": 0, "magnetic_order": "none"}, "notes_on_the_results": {"notes": ["The longitudinal e is largest in size along c, at +0.11 C/m². Of that, −0.04 comes from the electrons with the atoms held, and +0.15 from the atoms' shifts, to which the vibration at 479 cm⁻¹ (52% Li and 42% O, by kinetic energy) gives +0.25.", "A plate's most nearly longitudinal thickness vibration has a coupling k² of up to 0.1%, with the plate's normal along c. Along it, the static permittivity with the cell held is 6.0, and the stiffness against stretching is 209 GPa. A shear thickness vibration's k² is up to 0.1%, with the normal along (x, y, z) = (0.50, 0.35, 0.79). Its motion is along (x, y, z) = (0.74, 0.49, −0.46), with an e of 0.06 C/m² in size and a stiffness at zero field of 59.3 GPa. The static permittivity along that normal is 5.8.", "In a film that its substrate holds in the plane, the transverse coefficient e₃₁,f, which is the charge on its faces for a stretch in the plane, is up to 0.06 C/m² in size, with the film's normal along (x, y, z) = (−0.90, 0.00, 0.43). With that normal, e₃₁,f is +0.06 C/m² for a stretch along (x, y, z) = (0.42, 0.22, 0.88), against +0.01 for one across that. Of the +0.06, −0.04 comes from the electrons with the atoms held, and +0.10 from the atoms' shifts, to which the vibration at 306 cm⁻¹ (71% O and 14% Ga, by kinetic energy) gives +0.07. The harvesting figure e₃₁,f²/ε is up to 0.08 GPa, with the normal along (x, y, z) = (0.53, 0.74, 0.41), where the film's relative permittivity is 5.7.", "In size, the largest longitudinal d is 0.6 pC/N, along c. The largest voltage coefficient g of a plate with electrodes on its faces, which is d over the free crystal's permittivity, both along its normal, is 12.0 mV m/N, along c. The largest shear coefficient of any cut is 1.0 pC/N in size, with the field along (x, y, z) = (0.43, 0.90, 0.00), and the shear in a plane that contains the field. The hydrostatic coefficient, which is the polarisation that an equal pressure on all sides gives, is 0.2 pC/N in size. For a field along the polar axis, in whichever sense gives the larger result, the least of the three principal strain coefficients is −0.2 pC/N. That is no further from zero than its error of 0.8 pC/N, so its sign isn't settled."]}, "run_times": {"this_property": ["r²SCAN DFPT Γ-point phonons, permittivity and Born charges with their ground state (42 atoms, 3×3×3 k-mesh, further k-points of its own for the field's response): 2.8 min on 16 vCPUs (Intel Xeon).", "r²SCAN single point with Berry-phase polarisation (42 atoms, 3×3×3 k-mesh): 31 s on 4 vCPUs (Intel Xeon).", "r²SCAN single point with Berry-phase polarisation, 4 runs (42 atoms, 3×3×3 k-mesh): 15 to 21 s each on 16 vCPUs (Intel Xeon), summing to 74 s.", "Together these used 66 vCPU-minutes."]}}